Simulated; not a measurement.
{"formula": "SrYCuS3", "space_group": "P2_1/m", "property": "band gap", "method": {"name": "HSE06, without phonons or spin–orbit coupling, but for the values that name the coupling", "program": "dft", "known_error": "In our tests on 80 compounds of Cu or Ag, HSE06 missed the measured gap by 0.35 eV on average, and was usually too narrow."}, "caution": "The crystal's structure or ground state is in some doubt; see the notes after the results.", "values": {"band_gap_eV": 1.7, "gap_type": "direct", "valence_top_at": "Γ", "conduction_bottom_at": "Γ", "least_direct_gap_eV": 1.7, "band_gap_with_spin_orbit_eV": 1.69}, "structure": {"cell": {"a": 8.273, "b": 3.923, "c": 8.63, "beta": 103.63}, "sites": [["Sr", "2e", 0.187, 0.25, 0.2363], ["Y", "2e", 0.6718, 0.25, 0.1689], ["Cu", "2e", 0.0833, 0.25, 0.587], ["S", "2e", 0.1065, 0.25, 0.8618], ["S", "2e", 0.5624, 0.25, 0.8371], ["S", "2e", 0.7879, 0.25, 0.4881]], "relaxed_in": "r²SCAN", "starting_structure": "a calculated one from the Open Quantum Materials Database"}, "ground_state": {"method": "r²SCAN", "program": "dft", "energy_above_hull_meV_per_atom": 22, "band_gap_eV": 0.98, "magnetic_order": "none"}, "notes_on_the_results": {"notes": ["The gap with spin–orbit coupling is HSE06's, less the 0.01 eV that the coupling takes from the gap in r²SCAN on this structure.", "The remaining notes are on the crystal's structure and ground state.", "The crystal lies 22 meV per atom above another structure of this formula, one built by analogy with a form of SrGdCuS₃, in space group Pnma."]}, "run_times": {"this_property": ["HSE06 single point with band energies (12 atoms, 70 k-points, bands at 2 k-points): 29 s on 16 vCPUs (AMD EPYC).", "r²SCAN+SOC single point with band energies (12 atoms, 60 k-points, with a search for the band edges over many further k-points): 15 s on 16 vCPUs (AMD EPYC).", "Together these used 12 vCPU-minutes.", "Of these, the runs added for a study of the band edges with spin–orbit coupling (methods run: r²SCAN+SOC) used 4.0 vCPU-minutes.", "A calculation may also rest on runs that weren't added for it."]}}